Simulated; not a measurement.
{"formula": "Ti3Mn4Ga", "space_group": "P4/mmm", "property": "magnetic ground state among collinear orders", "method": {"name": "r²SCAN", "program": "dft", "known_error": "On metals of V to Ni other than oxides and halides in our tests, it told rightly whether a magnet has a net moment or is an antiferromagnet in 82 of 96, made strong magnets' net moments 14% too large on average, and gave moments to 13 of 22 that have no magnetic order. Its competing phases and elements may have used any of our builds. Put on one zero, their energies agreed within 0.13 meV per atom in nine of ten, but about one magnetic run in fifty ended in another state."}, "notes": ["The moments are spins alone, and a site's is that within a sphere whose radius is about 0.4 of its atom's shortest bond.", "A label such as Ti1 counts that element's sites, in the structure's order.", "Plain r²SCAN's moments in the antiferromagnetic metals that we tested were about right where the measured ones are large, but 1 to 2 μB too high where those are about 2 μB or less. Plain r²SCAN also gives moments, small or large, to many metals that have no magnetic order.", "r²SCAN's large moments on Mn made several metals' volumes over 5% too large in our tests."], "caution": "Some of these results are doubtful; see the notes after them.", "structure": {"cell": {"a": 3.145, "c": 11.759}, "sites": [["Ti", "1a", 0, 0, 0], ["Ti", "2g", 0, 0, 0.2548], ["Mn", "2h", 0.5, 0.5, 0.1286], ["Mn", "2h", 0.5, 0.5, 0.3789], ["Ga", "1b", 0, 0, 0.5]], "relaxed_in": "r²SCAN", "starting_structure": "a calculated one from the Alexandria database"}, "values": {"magnetic_order": "antiferromagnetic", "kind_of_order_is_decided_in_this_method": true, "net_moment_μB_per_formula_unit": 0.0, "site_moments_μB": {"Ti1": [1.02, -1.02], "Ti2": [1.05, -1.05], "Mn1": [2.74, -2.74], "Mn2": [3.25, -3.25]}, "list_of_orders": [{"order": "the ground state's order (spins opposed in all of the Mn2–Mn2 pairs at 2.85 Å, none of the Mn1–Mn2 pairs at 2.94 Å, none of the Mn1–Mn1 pairs at 3.02 Å and none at 3.15 Å)", "energy_meV_per_magnetic_atom": -31}, {"order": "parallel spins on Mn1 and Mn2 with Ti1 and Ti2 opposed", "energy_meV_per_magnetic_atom": 0}, {"order": "spins opposed in all of the Mn2–Mn2 pairs at 2.85 Å, none of the Mn1–Mn2 pairs at 2.94 Å, all of the Mn1–Mn1 pairs at 3.02 Å and none at 3.15 Å", "energy_meV_per_magnetic_atom": 20}]}, "ground_state": {"method": "r²SCAN", "program": "dft", "energy_above_hull_meV_per_atom": 59}, "notes_on_the_results": {"notes": ["By their coarse meshes of k-points, the list's energies can be several meV off.", "Spins are opposed in all of the Mn2–Mn2 pairs at 2.85 Å and in none of the Mn1–Mn2 pairs at 2.94 Å.", "This is the lowest state found from 38 collinear starts. The list's distances and energies, per Mn, are from rougher runs with fewer k-points, on one structure close to the final one. With the two compared states relaxed and with the full k-points, this state lies 24 meV per Mn below the state whose large Mn spins are parallel. The list leaves out further states, from +84 up."]}}